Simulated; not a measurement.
{"formula": "LaCoRuGe2", "space_group": "I-4m2", "property": "electric field gradients and quadrupole couplings", "method": {"name": "r²SCAN", "program": "dft", "known_error": "In our tests on 74 crystals, 83 quadrupole couplings of various elements lay typically 10% from the measured ones, and within 25% four times in five, though small ones can be far off."}, "notes": ["The gradients are for atoms at rest. Vzz is the tensor's principal value of largest size. A coupling is the size of eQVzz/h, for the isotope's tabulated quadrupole moment Q (Stone, IAEA, INDC(NDS)-0833, 2021).", "The remaining notes are on the crystal's structure and ground state.", "r²SCAN puts the magnetic metals Cr, Fe and Co too low in energy beside many of their compounds, so one that has been made can seem unstable, most of all where that element is among its competing phases."], "caution": "Some of these results are doubtful; see the notes after them.", "values": {"sites": {"La": {"Vzz_1e21_V_per_m2": -10.7, "asymmetry": 0.0, "isotope": "139La", "quadrupole_coupling_size_MHz": 53.3, "highest_NQR_line_MHz": 11.4}, "Co": {"Vzz_1e21_V_per_m2": -2.17, "asymmetry": 0.0, "Vzz_axis": "along c", "isotope": "59Co", "quadrupole_coupling_size_MHz": 22.0, "highest_NQR_line_MHz": 4.72}, "Ru": {"Vzz_1e21_V_per_m2": -0.89, "asymmetry": 0.0, "isotope": "101Ru", "quadrupole_coupling_size_MHz": 9.91, "highest_NQR_line_MHz": 2.97}, "Ge": {"Vzz_1e21_V_per_m2": 8.1, "asymmetry": 0.63, "isotope": "73Ge", "quadrupole_coupling_size_MHz": 38.4, "highest_NQR_line_MHz": 6.18}}}, "structure": {"cell": {"a": 4.158, "c": 10.395}, "sites": [["La", "2a", 0, 0, 0], ["Co", "2c", 0, 0.5, 0.25], ["Ru", "2d", 0, 0.5, 0.75], ["Ge", "4e", 0, 0, 0.3646]], "relaxed_in": "r²SCAN", "starting_structure": "a calculated one, made by putting other elements into a structure from the Materials Project or the Crystallography Open Database and relaxing it with the learned potential PET-OMat"}, "ground_state": {"method": "r²SCAN", "program": "dft", "energy_above_hull_meV_per_atom": 27, "magnetic_order": "none"}, "notes_on_the_results": {"notes": ["By Löwdin's projections, Co's d orbitals hold 7.97 electrons, and dxy + dx²−y² − (dxz + dyz)/2 − dz² is −0.17, with z along the axis of Vzz. These counts move charge from anions to cations, so they compare only between sites with like neighbours, and to about 0.03 electron. A positive imbalance makes Vzz more positive, but uneven p orbitals, which aren't counted, often outweigh it.", "At La, Ru and Ge, a coarser mesh of k-points may change the gradient by up to a quarter, or by 0.04 × 10²¹ V/m² where it is small."]}, "run_times": {"this_property": ["r²SCAN single point with electric field gradients, 2 runs (5 atoms): 29 s (2,025 k-points) and 61 s (4,608 k-points) on 4 vCPUs (AMD EPYC).", "r²SCAN single point (5 atoms, 1,152 k-points): 25 s on 4 vCPUs (AMD EPYC).", "Together these used 7.7 vCPU-minutes."]}}